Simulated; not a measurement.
{"formula": "Cs2SiSe4", "space_group": "C2/m", "property": "spin–orbit splittings at the band edges", "method": {"name": "r²SCAN with spin–orbit coupling", "program": "dft", "known_error": "In our tests on 11 semiconductors with no atom heavier than tellurium, r²SCAN's split-off energies were typically 5% under the measured ones (in Carrier and Wei, arXiv:cond-mat/0403409), while its gaps are usually too narrow, and its spin splittings have had only one test against measurement (Sakano et al., arXiv:1205.3005)."}, "notes": ["The bands, and so the gap, were made self-consistent with spin–orbit coupling, with no atom moved.", "The crystal has an inversion, which with time reversal keeps every level twofold, so no band's spins are split.", "Coordinates of k are in the reciprocal axes of the conventional cell.", "The remaining notes are on the crystal's structure and ground state.", "The gap in r²SCAN+rVV10 is typically 20 to 30% too narrow, by our tests."], "structure": {"cell": {"a": 15.162, "b": 7.577, "c": 10.027, "beta": 121.97}, "sites": [["Cs", "4i", 0.0878, 0, 0.3522], ["Cs", "4i", 0.3407, 0, 0.2186], ["Si", "4i", 0.3435, 0, 0.7997], ["Se", "4i", 0.1869, 0, 0.7687], ["Se", "4i", 0.3731, 0, 0.6072], ["Se", "8j", 0.0887, 0.2554, 0.0361]], "relaxed_in": "r²SCAN+rVV10", "starting_structure": "a measured one from the Crystallography Open Database"}, "values": {"r²SCAN_gap_without_the_coupling_eV": 2.26, "r²SCAN_gap_with_the_coupling_eV": 2.24, "valence_top_at": "zone-boundary point k = (1, 0, 0)", "conduction_bottom_at": "zone-boundary point k = (1, 0, −0.5)", "valence_spin_splitting_meV": 0, "valence_spin_splitting_coefficient_α_eV_Å": 0, "conduction_spin_splitting_meV": 0, "conduction_spin_splitting_coefficient_α_eV_Å": 0}, "ground_state": {"method": "r²SCAN+rVV10", "program": "dft", "energy_above_hull_meV_per_atom": 0, "magnetic_order": "none"}, "notes_on_the_results": {"notes": ["Without the coupling, neither edge is a threefold level that lies clear of the other bands, so no split-off energy is given."]}, "run_times": {"this_property": ["r²SCAN single point (14 atoms, 24 k-points): 12 s on 4 vCPUs (AMD EPYC).", "r²SCAN single point (14 atoms, 96 k-points): 11 s on 16 vCPUs (AMD EPYC).", "r²SCAN single point with band energies, 2 runs (14 atoms, 24 k-points): 15 s (bands at 60 k-points) and 17 s (bands at 38 k-points) on 16 vCPUs (AMD EPYC).", "r²SCAN single point with band energies (14 atoms, 24 k-points, bands at 10 k-points): 18 s on 4 vCPUs (AMD EPYC).", "r²SCAN+SOC single point with band energies (14 atoms, 24 k-points, with a search for the band edges over many further k-points): 18 s on 16 vCPUs (AMD EPYC).", "Together these used 18 vCPU-minutes."]}}